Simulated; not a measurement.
{"formula": "K2PaI2Br4", "space_group": "C2/m", "property": "refractive index and optical absorption", "method": {"name": "r²SCAN+rVV10 by independent particles, moved to HSE06's gap, without excitons, local fields, phonons or spin–orbit coupling", "program": "dft", "known_error": "We have no test on magnets, and in our tests on 54 other crystals with direct gaps over 1.2 eV, it missed the refractive index measured below the gap by 3% on average."}, "notes": ["Spin–orbit coupling, which is left out, splits a partly filled f shell, and may change the gap and this spectrum markedly.", "The onsets share the error of HSE06's gap. We have no test on such magnets, and in our tests on four magnetic dioxides of actinides HSE06 missed the measured gap by 0.3 eV on average.", "Coordinates of k are in the reciprocal axes of the conventional cell.", "The remaining notes are on the crystal's structure and ground state.", "Few compounds of Pa have been made, so a missing competing phase is likelier than usual.", "A partly filled 5f shell has several states in r²SCAN, and a calculation can end in one that is up to 0.1 eV per atom above the lowest, with another gap and another ranking of the magnetic orders.", "r²SCAN puts the filled 5f levels of protactinium too high and the empty ones too low, so the real gap may be much wider than r²SCAN's, as it was by 1.5 to 2 eV in our tests of three dioxides.", "With spin–orbit coupling a gap in r²SCAN+rVV10 is usually too narrow, so it needn't be nearer the real one than the gap without.", "r²SCAN+rVV10 can choose the wrong magnetic order, or give one to a crystal that really has none."], "caution": "Some of these results are doubtful; see the notes after them.", "structure": {"cell": {"a": 13.881, "b": 7.673, "c": 7.833, "beta": 124.64}, "sites": [["K", "4i", 0.245, 0, 0.7919], ["Pa", "2a", 0, 0, 0], ["I", "4i", 0.2572, 0, 0.3574], ["Br", "8j", 0.0503, 0.253, 0.8047]], "relaxed_in": "r²SCAN+rVV10", "starting_structure": "a calculated one from the Alexandria database"}, "values": {"refractive_index_at_long_wavelengths": 1.77, "electronic_permittivity": 3.14, "refractive_index_at_589_nm": 1.8, "refractive_index_at_589_nm_by_polarisation": {"along b": 1.79, "at 9° from c": 1.79, "nearly perpendicular to the bc plane": 1.84}, "birefringence_at_long_wavelengths": 0.045, "birefringence_at_589_nm": 0.052, "abbe_number": 34, "onset_of_direct_absorption_at_1_per_μm_eV": 4.45, "onset_above_band_gap_eV": 1.2, "onset_of_direct_absorption_at_10_per_μm_eV": 5.47, "direct_absorption_at_589_nm_per_μm": 0, "efficiency_of_an_ideal_solar_cell_0.5_μm_thick_by_direct_absorption_percent": 0.1}, "ground_state": {"method": "r²SCAN+rVV10", "program": "dft", "energy_above_hull_meV_per_atom": 18, "magnetic_order": "ferromagnetic", "kind_of_order_is_decided_in_this_method": false}, "notes_on_the_results": {"notes": ["Every transition is moved up by 2.09 eV, which makes the least direct gap 3.26 eV, as in HSE06. That is also its band gap.", "The transition across r²SCAN+rVV10's least direct gap, at the zone-boundary point k = (0, 0, 0.5), is forbidden or nearly so: its Kane energy 2|p|²/m is under 0.01 eV. No transition at that point up to 3.0 eV higher has a mean Kane energy of 1 eV.", "Direct absorption that is under 1 per μm, but can still matter in a thick piece, begins at the least direct gap of 3.26 eV.", "Some polarisation reaches 1 per μm at 4.43 eV, and at 4.56 eV all of them do, a spread of 0.12 eV. The first polarisation lies at 21° from a and the last at 53° from a, 75° apart.", "Up to 10 eV, the mean ε₂, smoothed by 0.1 eV, has peaks of 0.28 at 4.6 eV, 3.0 at 7.1 eV and 3.2 at 7.9 eV.", "The shift exceeds the gap that it corrects, so the strength of the absorption near the edge is uncertain. Where that absorption is strong, the index is uncertain too, even at long wavelengths. In a magnet one shift for all transitions is crude, and those within an ion's own shell, which colour many such crystals, are missing. With Pa, spin–orbit coupling could lower the edge by anything from almost nothing to about 1.2 eV, and no value from this spectrum is corrected for that. If p, d or f levels of Pa and I form a band edge, spin–orbit coupling mixes them, which can brighten a weak or forbidden transition, though not one that parity forbids, and can shrink the spread between polarisations. r²SCAN+rVV10 misplaces the f levels of Pa, so the transitions from or to them are unreliable.", "The remaining notes are on the crystal's structure and ground state.", "The ground state's moments on protactinium are the spins alone, without the orbital moments that spin–orbit coupling brings. The real moments on protactinium, and their order, may be quite different, or they may vanish.", "The magnetic order is undecided, since the lowest states are too close to rank with confidence. The spins lie 7.7 Å or more apart and hardly couple, so they would be paramagnetic at all but the lowest temperatures.", "The gap depends on the order: in r²SCAN+rVV10 and on the same k-points, another state, with opposed spins and no net moment, has a gap that is 0.06 eV wider."]}, "run_times": {"this_property": ["HSE06 single point with band energies, 2 runs (9 atoms, 3×3×3 k-mesh, bands at 6 k-points, spin-polarised): 3.6 to 4.0 min each on 16 vCPUs (Intel Xeon).", "PBEsol+U single point, 2 runs (9 atoms, 2×2×2 k-mesh, spin-polarised): 12 to 21 s each on 4 vCPUs (Intel Xeon).", "PBEsol+U search for the lowest filling of the orbitals (9 atoms, 2×2×2 k-mesh, spin-polarised, light settings): 12 s on 4 vCPUs (Intel Xeon).", "r²SCAN+rVV10 single point with independent-particle optics, 2 runs (9 atoms, 120 k-points, spin-polarised): 39 s (1 k-point for the optics, 29 empty bands) and 4.5 min (70 empty bands, k·p interpolation between the k-points) on 16 vCPUs (Intel Xeon).", "Together these used 3.5 vCPU-hours."]}}